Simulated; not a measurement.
{"formula": "Sr2TeS", "space_group": "P6_3/mmc", "property": "band gap", "method": {"name": "HSE06, without phonons or spin–orbit coupling, but for the values that name the coupling", "program": "dft", "known_error": "In our tests on 150 semiconductors to which it gave 1 to 4 eV, HSE06 missed the measured gap by 0.3 eV on average, and was up to about 1 eV too narrow in ionic ones."}, "notes": ["The change that spin–orbit coupling makes to the gap is from HSE06 made self-consistent with it.", "In our tests on 16 gaps under 4 eV, HSE06 with the coupling was 0.2 eV narrower than measured on average, and it can be 1 eV narrower in an ionic crystal."], "values": {"band_gap_eV": 2.38, "gap_type": "indirect", "valence_top_at": "Γ", "conduction_bottom_at": "M", "least_direct_gap_eV": 3.08, "least_direct_gap_at": "M", "band_gap_with_spin_orbit_eV": 2.11, "least_direct_gap_with_spin_orbit_eV": 2.9}, "structure": {"cell": {"a": 4.447, "c": 14.952}, "sites": [["Sr", "4f", "1/3", "2/3", 0.6119], ["Te", "2c", "1/3", "2/3", 0.25], ["S", "2a", 0, 0, 0]], "relaxed_in": "r²SCAN+rVV10", "starting_structure": "a calculated one from the Alexandria database"}, "ground_state": {"method": "r²SCAN+rVV10", "program": "dft", "energy_above_hull_meV_per_atom": 63, "band_gap_eV": 1.95, "band_gap_with_spin_orbit_eV": 1.71, "magnetic_order": "none"}, "run_times": {"this_property": ["HSE06 single point with band energies (8 atoms, 50 k-points, bands at 2 k-points): 22 s on 16 vCPUs (AMD EPYC).", "HSE06 single point (8 atoms, 32 k-points): 8 s on 16 vCPUs (AMD EPYC).", "HSE06+SOC single point (8 atoms, 32 k-points): 52 s on 16 vCPUs (AMD EPYC).", "Together these used 22 vCPU-minutes."]}}